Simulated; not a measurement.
{"formula": "SnBrCl", "space_group": "Pnma", "property": "Bader charges", "method": {"name": "r²SCAN+rVV10, with Bader's analysis of the density", "program": "our DFT code", "known_error": "In our tests on over 100 crystals, our DFT code's and VASP's mean charges of an element differed by 0.01 e in the median, and by about 0.3 e at most, in perchlorates, where our DFT code's match a calculation with all the electrons."}, "notes": ["A Bader charge is not an oxidation state: in a salt it's usually smaller, and in an alloy it also counts how the atoms share the space.", "Our own script averages the atoms' charges, and gives any maximum of the density on a bond between two like atoms of a non-metal or metalloid to those atoms.", "The values leave out spin–orbit coupling.", "The remaining notes are on the crystal's structure and ground state.", "The gap of a halide in r²SCAN+rVV10 is typically 25 to 35% too narrow, by our tests."], "structure": {"cell": {"a": 8.3, "b": 4.18, "c": 9.817}, "sites": [["Sn", "4c", 0.1406, 0.25, 0.162], ["Br", "4c", -0.0038, 0.25, 0.6736], ["Cl", "4c", 0.3489, 0.25, 0.445]], "relaxed_in": "r²SCAN+rVV10", "starting_structure": "a calculated one from the Materials Cloud three-dimensional crystals database, as copied in the data set Massive Atomic Diversity"}, "values": {"mean_charges_e": {"Sn": 1.27, "Br": -0.59, "Cl": -0.68}, "mean_basin_volumes_Å3": {"Sn": 23.1, "Br": 35.1, "Cl": 27.0}}, "ground_state": {"method": "r²SCAN+rVV10", "program": "our DFT code", "energy_above_hull_meV_per_atom": 0, "magnetic_order": "none"}, "run_times": {"this_property": ["Our DFT code, r²SCAN+rVV10 single point with Bader charges (12 atoms, 120 k-points): 21 s on 4 vCPUs (AMD EPYC)."]}}